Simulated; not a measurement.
{"formula": "Mg2Co2In", "space_group": "Immm", "property": "orbital make-up of the electronic states", "method": {"name": "r²SCAN, with Löwdin's projections of the states", "program": "our DFT code", "known_error": "In our tests on 61 crystals, our DFT code and VASP agreed within 0.05 eV on a centre and 1 point on a share nine times in ten, but another choice of orbitals often changes a share by 10 to 60% of itself, and typically moves a centre by 0.1 eV, or by 0.3 for an early metal's d and 0.7 for a metal's p."}, "notes": ["Our DFT code projects the states on free atoms' orbitals, made orthogonal by Löwdin's method, and our own script averages over energy, so counts and shares are approximate.", "A shell's centre is the mean energy of the middle 80% of its filled states, over all its element's atoms, and its marks are the means around their 10% and 90% points. Its count includes its share of the bonds, so a formally empty shell has one too.", "Energies are from the Fermi level, and states are counted down to −12 eV, or −17 for In 5s and In 5p. A shell may have gaps between its marks, so its centre is a mean and needn't be a level. Weight in a distant band can pull a mark far out, and the centre too.", "Densities of states are of both spins, and are converged to about 5%, except beside narrow peaks and in dips. Those at the Fermi level are averaged over about 0.1 eV, so beside a steep edge they take in its tail.", "The rest of the states lies in shells that aren't named, such as most elements' outer s, or in no orbital, as between the atoms. Most metals' empty p shells aren't projected on, so their neighbours' counts and shares take in part of that weight.", "These states are calculated without spin–orbit coupling, which would split In 5p.", "The remaining notes are on the crystal's structure and ground state.", "r²SCAN puts the magnetic metals Cr, Fe and Co too low in energy beside many of their compounds, so one that has been made can seem unstable, most of all where that element is among its competing phases.", "r²SCAN can give a metal moments that are too large, or that the real one lacks, and can choose the wrong order."], "caution": "The crystal's structure or ground state is in some doubt; see the notes after the results.", "structure": {"cell": {"a": 4.325, "b": 5.115, "c": 7.644}, "sites": [["Mg", "4i", 0, 0, 0.3068], ["Co", "4g", 0, 0.2722, 0], ["In", "2b", 0, 0.5, 0.5]], "relaxed_in": "r²SCAN", "starting_structure": "a guess, made by putting other elements into a known structure and scaling its cell"}, "values": {"filled_shells": {"Co 3d": {"electrons_per_atom": 8.0, "centre_eV": -1.81, "lower_mark_eV": -3.3, "upper_mark_eV": -0.5}, "In 5s": {"electrons_per_atom": 1.5, "centre_eV": -6.13, "lower_mark_eV": -8.1, "upper_mark_eV": -1.8}, "In 5p": {"electrons_per_atom": 3.1, "centre_eV": -3.11, "lower_mark_eV": -5.3, "upper_mark_eV": -0.8}}, "states_at_the_fermi_level_per_eV_per_atom": 0.31, "mean_states_per_eV_per_atom_in_ranges_from_the_fermi_level": {"−1.5 to 0 eV": 1.02, "−0.3 to 0 eV": 0.34, "0 to 0.3 eV": 0.41, "0 to 1.5 eV": 0.55}, "shares_at_the_fermi_level_percent": {"Co 3d": 62, "In 5p": 17, "In 5s": 3, "the rest": 18}, "states_at_the_fermi_level_per_eV_per_atom_of_its_element": {"Co 3d": 0.48, "In 5s": 0.045, "In 5p": 0.26}}, "ground_state": {"method": "r²SCAN", "program": "our DFT code", "energy_above_hull_meV_per_atom": 208, "magnetic_order": "antiferromagnetic"}, "notes_on_the_results": {"notes": ["Within 1.5 eV of the Fermi level the density of states, per eV and atom and averaged over about 0.1 eV, is highest (1.59) at −0.50 eV. It stays above half of that from −2.68 to −0.33 eV, which reaches beyond those 1.5 eV. Within 1.5 eV of the Fermi level it is lowest (0.31) at the Fermi level.", "The remaining notes are on the crystal's structure and ground state.", "The crystal's relaxation moved far from the starting structure."]}, "run_times": {"this_property": ["Our DFT code, r²SCAN single point with density of states (10 atoms, 280 k-points, 1,755-point k-mesh for the density of states, spin-polarised): 30 s on 16 vCPUs (AMD EPYC)."]}}